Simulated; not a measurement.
{"formula": "FeNiRh2", "space_group": "I4/mmm", "property": "electric field gradients and quadrupole couplings", "method": {"name": "r²SCAN", "program": "our DFT code", "known_error": "In our tests on 74 crystals, none a known magnet or with a U, 83 quadrupole couplings lay typically 10% from the measured ones, but small ones can be far off, and in four salts with nearly degenerate d orbitals Fe's Mössbauer splittings were mostly 1.6 to 3 times too large."}, "notes": ["The gradients are for atoms at rest. Vzz is the tensor's principal value of largest size. A coupling is the size of eQVzz/h, for the isotope's tabulated quadrupole moment Q (Stone, IAEA, INDC(NDS)-0833, 2021).", "The gradient at Ni is less sure than the known error says. In our repeats of gradients over 0.3 × 10²¹ V/m² that passed our other checks, our DFT code's and VASP's sizes differed by over a quarter at 17 of 48 sites of Ni and 12 of 44 of Ir, against 4% of all others.", "The gradients are those of the magnetic state, whose order, uneven filling of the orbitals or slight distortion can give a site a gradient or an asymmetry that the structure's symmetry forbids. Where it makes a site's atoms differ, the largest is given. An NQR line leaves out the hyperfine field of that order, which would split it.", "The remaining notes are on the crystal's structure and ground state.", "r²SCAN puts the magnetic metals Cr, Fe and Co too low in energy beside many of their compounds, so one that has been made can seem unstable, most of all where that element is among its competing phases.", "r²SCAN can give a metal moments that are too large, or that the real one lacks, and can choose the wrong order."], "caution": "Some of these results are doubtful; see the notes after them.", "values": {"sites": {"Fe": {"Vzz_1e21_V_per_m2": -1.94, "asymmetry": 0.11}, "Ni": {"Vzz_1e21_V_per_m2": -2.23, "asymmetry": 0.73, "Vzz_axis": "along c", "isotope": "61Ni", "quadrupole_coupling_size_MHz": 8.72, "highest_NQR_line_MHz": 4.73}, "Rh": {"Vzz_1e21_V_per_m2": 3.07, "asymmetry": 0.4}}}, "structure": {"cell": {"a": 3.846, "c": 6.872}, "sites": [["Fe", "2a", 0, 0, 0], ["Ni", "2b", 0, 0, 0.5], ["Rh", "4d", 0, 0.5, 0.25]], "relaxed_in": "r²SCAN", "starting_structure": "a calculated one from the Alexandria database"}, "ground_state": {"method": "r²SCAN", "program": "our DFT code", "energy_above_hull_meV_per_atom": 52, "magnetic_order": "antiferromagnetic"}, "notes_on_the_results": {"notes": ["By Löwdin's projections, Ni's d orbitals hold 8.69 electrons, and dxy + dx²−y² − (dxz + dyz)/2 − dz² is −0.04, with z along the axis of Vzz. These counts move charge from anions to cations, so they compare only between sites with like neighbours, and to about 0.03 electron. A positive imbalance makes Vzz more positive, but uneven p orbitals, which aren't counted, often outweigh it.", "At Fe and Rh, a coarser mesh of k-points may change the gradient by up to a quarter, or by 0.04 × 10²¹ V/m² where it is small.", "The remaining notes are on the crystal's structure and ground state.", "A non-collinear magnetic order, of which none was calculated, is likely to be lower.", "In its magnetic order, a distortion strains the crystal by up to 0.3%, which is averaged out in the structure that is given."]}, "run_times": {"this_property": ["Our DFT code, r²SCAN single point with electric field gradients, 2 runs (8 atoms, spin-polarised): 41 s (1,944 k-points) and 1.7 min (4,050 k-points) on 16 vCPUs (Intel Xeon).", "Our DFT code, r²SCAN single point (8 atoms, 1,008 k-points, spin-polarised): 31 s on 16 vCPUs (Intel Xeon).", "Together these used 46 vCPU-minutes."]}}